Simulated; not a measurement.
{"formula": "Ce2Hf2O7", "space_group": "Fd-3m", "property": "refractive index and optical absorption", "method": {"name": "r²SCAN+U by independent particles, moved to HSE06's gap, without excitons, local fields, phonons or spin–orbit coupling", "program": "dft", "known_error": "We have no test on magnets, and in our tests on 54 other crystals with direct gaps over 1.2 eV, it missed the refractive index measured below the gap by 3% on average."}, "notes": ["Spin–orbit coupling, which is left out, splits a partly filled f shell, and may change the gap and this spectrum markedly.", "The onsets share the error of HSE06's gap. We have no test on such magnets, and in our tests on 44 magnetic insulators of 3d metals HSE06 missed the measured gap by 0.7 eV on average.", "The remaining notes are on the crystal's structure and ground state.", "In our tests on UO₂, CeO₂ and CeF₃, the gap in r²SCAN+U was about 1 to 3 eV too narrow (against the measured gaps in Chen and Kaltsoyannis, J. Phys. Chem. C 126, 11426, 2022; Lukens et al., Chemical Science, 2023; and Itoh et al., Journal of Luminescence, 2009).", "r²SCAN+U can choose the wrong magnetic order, or give one to a crystal that really has none."], "caution": "Some of these results are doubtful; see the notes after them.", "structure": {"origin_choice": 2, "cell": {"a": 10.717}, "sites": [["Ce", "16c", 0, 0, 0], ["Hf", "16d", 0.5, 0.5, 0.5], ["O", "8a", 0.125, 0.125, 0.125], ["O", "48f", 0.4188, 0.125, 0.125]], "relaxed_in": "r²SCAN+U (U = 1 eV on Ce)", "starting_structure": "a calculated one from the Alexandria database"}, "values": {"refractive_index_at_long_wavelengths": 1.97, "electronic_permittivity": 3.88, "refractive_index_at_589_nm": 2.0, "abbe_number": 47, "onset_of_direct_absorption_at_1_per_μm_eV": 3.8, "onset_above_band_gap_eV": 0.0, "onset_of_direct_absorption_at_10_per_μm_eV": 7.14, "direct_absorption_at_589_nm_per_μm": 0, "efficiency_of_an_ideal_solar_cell_0.5_μm_thick_by_direct_absorption_percent": 0.2}, "ground_state": {"method": "r²SCAN+U", "program": "dft", "energy_above_hull_meV_per_atom": 0, "magnetic_order": "ferromagnetic", "kind_of_order_is_decided_in_this_method": false}, "notes_on_the_results": {"notes": ["Every transition is moved up by 1.96 eV, which makes the least direct gap 3.80 eV, as in HSE06. That is also its band gap.", "The transition across r²SCAN+U's least direct gap, at L, is weak: its Kane energy 2|p|²/m is 0.02 eV, as a mean over polarisations. That is summed over the 2 transitions within about 0.03 eV of the lowest. No transition at that point up to 3.0 eV higher has a mean Kane energy of 1 eV.", "Up to 11 eV, the mean ε₂, smoothed by 0.1 eV, has peaks of 0.32 at 5.2 eV, 6.7 at 9.3 eV and 6.5 at 10.7 eV.", "The shift exceeds the gap that it corrects, so the strength of the absorption near the edge is uncertain. Where that absorption is strong, the index is uncertain too, even at long wavelengths. In a magnet one shift for all transitions is crude, and those within an ion's own shell, which colour many such crystals, are missing. r²SCAN+U misplaces the f levels of Ce, so the transitions from or to them are unreliable.", "The order of its spins splits polarisations that the given structure makes alike, so the spread of the onsets is unsure, and the birefringence may owe something to that order.", "The remaining notes are on the crystal's structure and ground state.", "The magnetic order is undecided, since the lowest states are too close to rank with confidence.", "The gap depends on the order: in r²SCAN+U and on the same k-points, another state, with opposed spins and no net moment, has a gap that is 0.12 eV wider."]}, "run_times": {"this_property": ["HSE06 single point with band energies, with its SCF unconverged, 2 runs (22 atoms, 3×3×3 k-mesh, bands at 4 k-points, spin-polarised): 1.8 to 4.0 min each on 16 vCPUs (Intel Xeon).", "PBEsol+U single point, 2 runs (22 atoms, 2×2×2 k-mesh, spin-polarised): 41 to 99 s each on 4 vCPUs (Intel Xeon).", "PBEsol+U search for the lowest filling of the orbitals (22 atoms, 2×2×2 k-mesh, spin-polarised, light settings): 2.2 min on 4 vCPUs (Intel Xeon).", "HSE06 single point with band energies (22 atoms, 3×3×3 k-mesh, bands at 4 k-points, spin-polarised): 2.5 min on 16 vCPUs (AMD EPYC).", "r²SCAN+U single point with independent-particle optics, 2 runs (22 atoms, 128 k-points, spin-polarised): 1.7 min (1 k-point for the optics, 100 empty bands) and 9.3 min (134 empty bands, k·p interpolation between the k-points) on 16 vCPUs.", "Together these used 5.4 vCPU-hours."]}}